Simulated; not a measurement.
{"formula": "Th2Ru6C5", "space_group": "P4/mbm", "property": "orbital make-up of the electronic states", "method": {"name": "r²SCAN, with Löwdin's projections of the states", "program": "our DFT code", "known_error": "In our tests on 61 crystals, our DFT code and VASP agreed within 0.05 eV on a centre and 1 point on a share nine times in ten, but another choice of orbitals often changes a share by 10 to 60% of itself, and typically moves a centre by 0.1 eV, or by 0.3 for an early metal's d and 0.7 for a metal's p."}, "notes": ["Our DFT code projects the states on free atoms' orbitals, made orthogonal by Löwdin's method, and our own script averages over energy, so counts and shares are approximate.", "A shell's centre is the mean energy of the middle 80% of its filled states, over all its element's atoms, and its marks are the means around their 10% and 90% points. Its count includes its share of the bonds, so a formally empty shell has one too.", "Energies are from the Fermi level, and states are counted down to −12 eV, or −17 for Th 6d and C 2p. A shell may have gaps between its marks, so its centre is a mean and needn't be a level. Weight in a distant band can pull a mark far out, and the centre too.", "Densities of states are of both spins, and are converged to about 5%, except beside narrow peaks and in dips. Those at the Fermi level are averaged over about 0.1 eV, so beside a steep edge they take in its tail.", "The rest of the states lies in shells that aren't named, such as most elements' outer s, or in no orbital, as between the atoms. Most metals' empty p shells aren't projected on, so their neighbours' counts and shares take in part of that weight.", "The d shell of Th is wide enough to take in part of the neighbours' states, so its weight in the filled states and at the Fermi level can be too high.", "The f shell of Th is empty in the free atom, so its count is mixed in from other states, and its weight in the filled states and at the Fermi level depends much on the projection.", "These states are calculated without spin–orbit coupling, which would split Th 5f and Th 6d."], "structure": {"cell": {"a": 9.103, "c": 4.179}, "sites": [["Th", "4g", 0.1736, 0.6736, 0], ["Ru", "2a", 0, 0, 0], ["Ru", "2c", 0, 0.5, 0.5], ["Ru", "8j", 0.0714, 0.2115, 0.5], ["C", "2b", 0, 0, 0.5], ["C", "8k", 0.374, 0.874, 0.1712]], "relaxed_in": "r²SCAN", "starting_structure": "a measured one from the Crystallography Open Database"}, "values": {"filled_shells": {"Th 6d": {"electrons_per_atom": 2.4, "centre_eV": -3.27, "lower_mark_eV": -8.3, "upper_mark_eV": -0.8}, "Th 5f": {"electrons_per_atom": 0.7, "centre_eV": -1.89, "lower_mark_eV": -5.1, "upper_mark_eV": -0.3}, "Ru 4d": {"electrons_per_atom": 7.0, "centre_eV": -2.49, "lower_mark_eV": -5.9, "upper_mark_eV": -0.5}, "C 2p": {"electrons_per_atom": 3.1, "centre_eV": -5.31, "lower_mark_eV": -8.9, "upper_mark_eV": -1.7}}, "states_at_the_fermi_level_per_eV_per_atom": 0.51, "mean_states_per_eV_per_atom_in_ranges_from_the_fermi_level": {"−1.5 to 0 eV": 0.9, "−0.3 to 0 eV": 0.65, "0 to 0.3 eV": 0.37, "0 to 1.5 eV": 0.33}, "shares_at_the_fermi_level_percent": {"Ru 4d": 65, "C 2p": 14, "Th 6d": 7, "Th 5f": 5, "the rest": 9}, "states_at_the_fermi_level_per_eV_per_atom_of_its_element": {"Th 6d": 0.24, "Th 5f": 0.15, "Ru 4d": 0.71, "C 2p": 0.19}}, "ground_state": {"method": "r²SCAN", "program": "our DFT code", "energy_above_hull_meV_per_atom": 0, "magnetic_order": "none"}, "notes_on_the_results": {"notes": ["Within 1.5 eV of the Fermi level the density of states, per eV and atom and averaged over about 0.1 eV, is highest (1.17) at −0.65 eV. Within 1.5 eV of the Fermi level it is lowest (0.21) at +0.45 eV."]}, "run_times": {"this_property": ["Our DFT code, r²SCAN single point with density of states (26 atoms, 144 k-points, 1,024-point k-mesh for the density of states): 71 s on 16 vCPUs (AMD EPYC)."]}}